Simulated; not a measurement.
{"formula": "C12H12O7", "space_group": "P-1", "property": "electric field gradients and quadrupole couplings", "method": {"name": "r²SCAN+rVV10", "program": "dft", "known_error": "In our tests on 74 crystals, 83 quadrupole couplings of various elements lay typically 10% from the measured ones, and within 25% four times in five, though small ones can be far off."}, "notes": ["The gradients are for atoms at rest. Vzz is the tensor's principal value of largest size. A coupling is the size of eQVzz/h, for the isotope's tabulated quadrupole moment Q (Stone, IAEA, INDC(NDS)-0833, 2021). A site's number counts its element's sites in the structure's order.", "Our tests had no ²H. Where water or a CH₃, NH₃ or NH₄ group turns, a measured coupling is an average, and can be far smaller.", "The remaining notes are on the crystal's structure and ground state.", "In a crystal of molecules, the gap in r²SCAN+rVV10 was typically 35 to 45% narrower than by G₀W₀ in our tests."], "caution": "Some of these results are doubtful; see the notes after them.", "structure": {"cell": {"a": 4.989, "b": 7.662, "c": 14.872, "alpha": 88.29, "beta": 84.86, "gamma": 73.35}, "sites": [["C", "2i", 0.0206, 0.4157, 0.1577], ["C", "2i", 0.0295, 0.961, 0.2424], ["C", "2i", 0.0692, 0.8486, 0.7732], ["C", "2i", 0.1241, 0.2071, 0.4327], ["C", "2i", 0.1355, 0.1161, 0.6969], ["C", "2i", 0.1459, 0.6532, 0.5377], ["C", "2i", 0.2332, 0.4534, 0.0873], ["C", "2i", 0.292, 0.8365, 0.1994], ["C", "2i", 0.3182, 0.7439, 0.7292], ["C", "2i", 0.3865, 0.0151, 0.6535], ["C", "2i", 0.454, 0.8984, 0.1214], ["C", "2i", 0.4763, 0.8277, 0.6701], ["H", "2i", 0.0352, 0.4831, 0.2205], ["H", "2i", 0.0609, 0.2613, 0.6842], ["H", "2i", 0.0702, 0.0923, 0.4044], ["H", "2i", 0.1917, 0.5274, 0.8631], ["H", "2i", 0.2379, 0.1571, 0.4923], ["H", "2i", 0.3049, 0.6335, 0.006], ["H", "2i", 0.3182, 0.9569, 0.0679], ["H", "2i", 0.3952, 0.5982, 0.7395], ["H", "2i", 0.3739, 0.2162, 0.9042], ["H", "2i", 0.4808, 0.6273, 0.458], ["H", "2i", 0.4641, -0.0076, 0.8583], ["H", "2i", 0.5118, 0.0819, 0.6099], ["O", "2i", 0.0921, 0.2246, 0.1687], ["O", "2i", 0.1488, 0.6153, 0.0504], ["O", "2i", 0.2181, 0.4979, 0.5682], ["O", "2i", 0.2824, 0.2858, 0.369], ["O", "2i", 0.294, 0.7203, 0.4762], ["O", "2i", 0.3728, 0.679, 0.2273], ["O", "2i", 0.4611, 0.3425, 0.068]], "relaxed_in": "r²SCAN+rVV10", "starting_structure": "a measured one from the Crystallography Open Database"}, "values": {"sites": {"C1": {"Vzz_1e21_V_per_m2": 4.08, "asymmetry": 0.3}, "C2": {"Vzz_1e21_V_per_m2": 1.14, "asymmetry": 0.73}, "C3": {"Vzz_1e21_V_per_m2": -3.57, "asymmetry": 0.06}, "C4": {"Vzz_1e21_V_per_m2": 3.86, "asymmetry": 0.27}, "C5": {"Vzz_1e21_V_per_m2": 3.71, "asymmetry": 0.12}, "C6": {"Vzz_1e21_V_per_m2": 4.02, "asymmetry": 0.75}, "C7": {"Vzz_1e21_V_per_m2": 4.02, "asymmetry": 0.75}, "C8": {"Vzz_1e21_V_per_m2": 4.99, "asymmetry": 0.2}, "C9": {"Vzz_1e21_V_per_m2": 1.39, "asymmetry": 0.54}, "C10": {"Vzz_1e21_V_per_m2": 1.57, "asymmetry": 0.44}, "C11": {"Vzz_1e21_V_per_m2": 0.82, "asymmetry": 0.94}, "C12": {"Vzz_1e21_V_per_m2": -3.86, "asymmetry": 0.06}, "H1": {"Vzz_1e21_V_per_m2": 2.55, "asymmetry": 0.08, "isotope": "2H", "quadrupole_coupling_size_MHz": 0.176, "highest_NQR_line_MHz": 0.136}, "H2": {"Vzz_1e21_V_per_m2": 2.81, "asymmetry": 0.04, "isotope": "2H", "quadrupole_coupling_size_MHz": 0.194, "highest_NQR_line_MHz": 0.147}, "H3": {"Vzz_1e21_V_per_m2": 2.56, "asymmetry": 0.08, "isotope": "2H", "quadrupole_coupling_size_MHz": 0.177, "highest_NQR_line_MHz": 0.136}, "H4": {"Vzz_1e21_V_per_m2": 2.62, "asymmetry": 0.09, "isotope": "2H", "quadrupole_coupling_size_MHz": 0.181, "highest_NQR_line_MHz": 0.14}, "H5": {"Vzz_1e21_V_per_m2": 2.61, "asymmetry": 0.08, "isotope": "2H", "quadrupole_coupling_size_MHz": 0.18, "highest_NQR_line_MHz": 0.139}, "H6": {"Vzz_1e21_V_per_m2": 2.28, "asymmetry": 0.15, "isotope": "2H", "quadrupole_coupling_size_MHz": 0.158, "highest_NQR_line_MHz": 0.124}, "H7": {"Vzz_1e21_V_per_m2": 2.81, "asymmetry": 0.04, "isotope": "2H", "quadrupole_coupling_size_MHz": 0.194, "highest_NQR_line_MHz": 0.147}, "H8": {"Vzz_1e21_V_per_m2": 2.73, "asymmetry": 0.11, "isotope": "2H", "quadrupole_coupling_size_MHz": 0.189, "highest_NQR_line_MHz": 0.147}, "H9": {"Vzz_1e21_V_per_m2": 2.84, "asymmetry": 0.03, "isotope": "2H", "quadrupole_coupling_size_MHz": 0.196, "highest_NQR_line_MHz": 0.148}, "H10": {"Vzz_1e21_V_per_m2": 2.15, "asymmetry": 0.19, "isotope": "2H", "quadrupole_coupling_size_MHz": 0.148, "highest_NQR_line_MHz": 0.118}, "H11": {"Vzz_1e21_V_per_m2": 2.78, "asymmetry": 0.04, "isotope": "2H", "quadrupole_coupling_size_MHz": 0.192, "highest_NQR_line_MHz": 0.146}, "H12": {"Vzz_1e21_V_per_m2": 2.9, "asymmetry": 0.1, "isotope": "2H", "quadrupole_coupling_size_MHz": 0.201, "highest_NQR_line_MHz": 0.155}, "O1": {"Vzz_1e21_V_per_m2": 18.0, "asymmetry": 0.55, "Vzz_axis": "at 32° to its shortest bond (to C)", "isotope": "17O", "quadrupole_coupling_size_MHz": 11.2, "highest_NQR_line_MHz": 3.18}, "O2": {"Vzz_1e21_V_per_m2": 12.3, "asymmetry": 0.22, "Vzz_axis": "at 47° to the line to its nearest atom, an H", "isotope": "17O", "quadrupole_coupling_size_MHz": 7.61, "highest_NQR_line_MHz": 2.26}, "O3": {"Vzz_1e21_V_per_m2": -12.8, "asymmetry": 0.36, "Vzz_axis": "at 86° to its shortest bond (to C)", "isotope": "17O", "quadrupole_coupling_size_MHz": 7.92, "highest_NQR_line_MHz": 2.32}, "O4": {"Vzz_1e21_V_per_m2": 17.4, "asymmetry": 0.68, "Vzz_axis": "at 33° to its shortest bond (to C)", "isotope": "17O", "quadrupole_coupling_size_MHz": 10.8, "highest_NQR_line_MHz": 3.0}, "O5": {"Vzz_1e21_V_per_m2": 12.4, "asymmetry": 0.18, "Vzz_axis": "at 46° to the line to its nearest atom, an H", "isotope": "17O", "quadrupole_coupling_size_MHz": 7.65, "highest_NQR_line_MHz": 2.28}, "O6": {"Vzz_1e21_V_per_m2": -17.4, "asymmetry": 0.13, "Vzz_axis": "at 88° to its shortest bond (to C)", "isotope": "17O", "quadrupole_coupling_size_MHz": 10.8, "highest_NQR_line_MHz": 3.22}, "O7": {"Vzz_1e21_V_per_m2": -13.5, "asymmetry": 0.3, "Vzz_axis": "at 86° to its shortest bond (to C)", "isotope": "17O", "quadrupole_coupling_size_MHz": 8.33, "highest_NQR_line_MHz": 2.46}}}, "ground_state": {"method": "r²SCAN+rVV10", "program": "dft", "energy_above_hull_meV_per_atom": 213, "magnetic_order": "none"}, "notes_on_the_results": {"notes": ["By Löwdin's projections, O1's p orbital along the axis of Vzz holds 1.25 electrons, and the two across it 1.72 each on average; O4's p orbital along the axis of Vzz holds 1.25 electrons, and the two across it 1.72 each on average; O6's p orbital along the axis of Vzz holds 1.86 electrons, and the two across it 1.45 each on average. These counts move charge from anions to cations, so they compare only between sites with like neighbours, and to about 0.03 electron. In our tests such counts followed large changes of a gradient, but not always those of about 10%.", "Where the asymmetry is near 1, Vzz's sign and axis say little.", "The remaining notes are on the crystal's structure and ground state.", "Its volume ends 8% smaller than in the measured structure from which it began. The calculation leaves out thermal and zero-point expansion."]}, "run_times": {"this_property": ["r²SCAN+rVV10 single point with electric field gradients (62 atoms, 80 k-points): 39 s on 16 vCPUs (Intel Xeon).", "r²SCAN+rVV10 single point (62 atoms, 80 k-points): 36 s on 16 vCPUs (AMD EPYC).", "Together these used 20 vCPU-minutes."]}}